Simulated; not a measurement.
{"material": "amorphous SiO₂/largely crystalline HfO₂ with an oxide layer of W, at 3.6×10¹⁴ cations/cm²", "family": "thinner and thicker dipole layers between amorphous silica and largely crystalline hafnia", "design": {"dopant": "W", "codopant": null, "share": 50, "cations": 4}, "added_cations_1e14_per_cm2": {"W": 3.63}, "method": "Learned potentials made this structure. NEP89 quenched the two films, and PET-MAD relaxed them, and then, with every mass set to 25 u, melted the middle of the stack at 5000 K, held it at 3200 K for 4.5 ps, cooled it to 1400 K in 9 ps and then to 100 K, and relaxed it. r²SCAN at 500 eV (PAW, Γ point, dipole correction) then relaxed it for up to 12 steps, towards 0.12 eV/Å. Atoms tagged 0 stayed where the potentials put them, and those tagged 2 moved as one body. The undoped stacks' and crystalline oxides' values were calculated beforehand in the DFT code, with the same PAW files. A threshold shift is the vacuum step of a blank, which is the same stack with a layer of HfO₂, less this stack's. The blank's layer has as many cations as this one. What HSE06 adds to the blank is taken from a blank with eight. No cell was tested for whether bonds still join the silica to the hafnia.", "check_against_measurements": "At this dose the method failed its check. With La, Al and Y, mean shifts from the blank were 0.165 V off, where predicting no shift gives 0.166, though the three came out in the measured order. From the stack with no layer, which wasn't the check's zero, they were 0.05 V off. The measured values were interpolated or scaled from other doses, and the other elements and quantities are unchecked at this one. No measured shift was compared for W.", "limits": "There is no silicon channel, gate metal or fixed charge, and the layer was put at the interface by hand. The potentials have no explicit long-range electrostatics. PET-MAD's energies favour large dipoles more than r²SCAN's do, so it probably exaggerates differences between layers. The slab's free faces can set its gap. The melt's height is fixed by an assumed volume for each oxide, which the added thickness mostly repeats.", "note": "This is one small glass. Its step scatters from glass to glass by 0.6 to 1.2 V, depending on the layer, so only the mean of many is a prediction. A state's shares are as the DFT code divides it among the atoms, and another division would give other shares.", "zero_of_the_shifts": "The blank only adds HfO₂ to HfO₂, which should shift nothing, yet its vacuum step lies 0.21 ± 0.05 V from that of the stack with no layer, for an unknown cause. So the zero of these shifts is unsure by about that much, and those from the blank were mostly more negative than the measured ones. This layer's mean shift is negative from the blank and positive from the stack with no layer, so the calculation doesn't show which way it moves a threshold.", "threshold_shift_of_all_cells_V": {"mean": -0.189, "standard_error": 0.075, "cells": 126, "mean_from_the_stack_with_no_layer": 0.023}, "r2SCAN": {"vacuum_step_hafnia_less_silica_eV": -1.128, "slab_gap_eV": 2.922, "highest_filled_state_shares": {"O": 0.95, "Si": 0.0, "Hf": 0.05, "W": 0.0}, "lowest_empty_state_shares": {"O": 0.39, "Si": 0.0, "Hf": 0.04, "W": 0.56}, "threshold_shift_V": -0.095, "largest_force_left_eV_per_angstrom": 0.098, "dopants": {"W": {"effective_coordination_number": 4.52, "oxygen_bond_angstrom": 1.837, "share_of_its_oxygens_on_Si": 0.16, "share_of_its_oxygens_on_Hf": 0.68}}, "Si_O_Si_bridges": 45, "oxygens_on_one_Si": 6, "O_O_bonds": 0}, "structure_from_the_learned_potentials": {"cell_angstrom": [10.5, 10.5, 29.0], "elements": "O O Si O Si O Si O O O O Si O Si O O Si O O O O O O Si O O O O Si O O O Si Si Si O O Si O O Si O Si O O Si Si O O Si O Si Si O Si Si O O O O O O O O O O O Si O O Si Si Hf O O Hf O Hf Hf O O O O O O Hf O Hf O O O O O Hf Hf O Hf Hf O O Hf Hf O O Hf Hf Hf O O Hf O Hf O O O O O O Hf Hf O O O Hf O Hf O O O O O O O O O O O O Hf O O O Hf Hf O O O O O O O W W O O O O O W W", "tags": "1110001100010010101011111100111101111010010011000101000010111001101101012222221122122222112122221221112112112121112222121212112111211111211211211111111111111111", "positions_angstrom": [[6.871, 2.864, 10.726], [3.134, 5.62, 10.164], [0.597, 6.08, 11.103], [10.055, 2.446, 9.192], [4.059, 4.326, 6.242], [10.076, 6.903, 8.034], [3.177, 6.676, 11.433], [10.273, 2.314, 11.856], [9.13, 8.247, 6.155], [6.52, 6.773, 7.997], [8.006, 0.011, 6.087], [4.433, 9.248, 10.815], [5.602, 4.932, 6.176], [1.937, 6.441, 5.934], [1.005, 7.197, 9.975], [5.473, 0.71, 6.825], [5.739, 5.809, 12.972], [7.048, 4.171, 8.229], [7.073, 6.552, 12.391], [9.766, 10.467, 7.94], [9.247, 0.341, 10.434], [5.45, 8.346, 9.933], [3.889, 0.219, 10.297], [3.239, 1.582, 9.684], [5.463, 5.041, 9.823], [9.692, 6.531, 11.762], [3.003, 5.303, 5.396], [2.064, 6.485, 7.56], [9.917, 0.637, 11.878], [5.602, 4.292, 12.47], [4.033, 2.991, 9.843], [4.414, 6.538, 12.436], [3.913, 1.186, 6.669], [8.175, 6.505, 11.217], [6.862, 4.216, 9.823], [5.133, 9.608, 12.238], [1.784, 6.28, 12.192], [9.46, 9.825, 6.45], [8.054, 5.106, 10.432], [7.665, 1.368, 8.282], [1.809, 9.397, 6.192], [7.966, 7.694, 10.118], [6.841, 5.403, 7.174], [6.835, 9.361, 8.201], [8.972, 0.584, 13.152], [0.46, 2.907, 10.467], [6.793, 7.977, 9.056], [0.389, 10.054, 5.666], [3.007, 0.001, 5.959], [4.751, 0.376, 13.166], [3.948, 2.685, 5.95], [4.0, 4.541, 9.325], [1.074, 7.456, 8.395], [0.328, 6.162, 5.629], [9.141, 1.09, 8.956], [9.542, 6.713, 6.507], [1.4, 9.288, 14.703], [3.537, 4.511, 7.723], [5.289, 1.728, 12.48], [7.58, 2.91, 13.39], [0.56, 4.514, 10.58], [3.166, 1.264, 8.114], [1.465, 8.93, 7.754], [9.925, 5.9, 17.667], [3.174, 8.248, 11.008], [2.218, 7.992, 5.43], [0.814, 10.412, 12.318], [6.384, 2.896, 12.312], [8.254, 5.712, 6.394], [1.802, 2.0, 10.328], [6.946, 0.243, 7.331], [1.596, 0.133, 13.75], [9.835, 8.789, 23.166], [2.831, 2.292, 21.598], [8.08, 4.696, 23.593], [8.083, 0.882, 22.078], [9.829, 2.294, 21.595], [4.582, 0.882, 22.081], [3.829, 3.946, 17.119], [7.148, 10.079, 16.481], [2.831, 7.54, 21.581], [1.083, 9.934, 23.598], [4.982, 3.515, 19.011], [8.086, 9.938, 23.599], [9.833, 5.012, 21.778], [6.333, 8.791, 23.17], [6.331, 10.266, 21.789], [1.084, 6.127, 22.061], [6.456, 7.132, 18.071], [4.359, 0.042, 17.302], [4.579, 9.937, 23.604], [1.552, 1.132, 19.906], [9.838, 7.54, 21.578], [2.833, 3.545, 23.179], [6.332, 3.548, 23.174], [8.081, 2.252, 23.55], [2.834, 10.345, 18.966], [9.831, 3.546, 23.177], [9.834, 10.266, 21.783], [10.235, 8.522, 17.41], [6.19, 1.885, 19.471], [6.32, 5.181, 19.019], [4.584, 2.25, 23.554], [4.821, 6.274, 19.967], [6.19, 8.369, 19.614], [1.083, 0.881, 22.077], [0.682, 1.584, 16.723], [5.541, 5.144, 17.083], [1.083, 7.491, 23.537], [9.733, 7.226, 19.272], [1.083, 4.69, 23.595], [9.326, 2.325, 14.095], [7.706, 3.652, 19.275], [9.976, 4.305, 14.926], [6.333, 5.013, 21.773], [8.086, 7.498, 23.532], [6.328, 2.293, 21.594], [2.834, 5.01, 21.781], [9.543, 2.756, 19.45], [8.083, 6.131, 22.059], [8.15, 1.206, 19.978], [4.584, 4.694, 23.595], [1.67, 10.305, 17.087], [2.832, 8.788, 23.169], [0.704, 6.819, 15.63], [8.222, 10.437, 18.13], [1.078, 2.247, 23.551], [2.898, 4.966, 18.64], [0.992, 6.43, 19.968], [2.551, 2.366, 17.756], [6.335, 7.543, 21.58], [0.064, 3.473, 17.398], [1.006, 1.422, 14.588], [2.115, 4.575, 16.067], [6.846, 1.722, 17.56], [9.922, 1.117, 18.259], [4.586, 7.497, 23.532], [8.049, 6.228, 19.924], [2.492, 3.091, 19.688], [2.833, 10.265, 21.785], [4.36, 1.096, 19.979], [4.224, 8.748, 19.421], [4.583, 6.129, 22.06], [2.83, 7.123, 19.371], [9.313, 1.613, 15.855], [5.746, 5.797, 14.573], [1.688, 8.822, 19.407], [7.833, 7.207, 15.703], [3.151, 0.387, 13.421], [0.714, 3.702, 19.941], [2.554, 7.662, 17.26], [1.209, 8.451, 16.395], [6.205, 6.843, 16.097], [5.5, 0.288, 14.589], [6.389, 10.258, 19.064], [8.401, 8.79, 19.274], [4.857, 2.423, 16.137], [5.203, 8.201, 15.801], [0.346, 5.01, 16.319], [5.656, 0.741, 16.372]]}, "structure_after_r2SCAN": {"cell_angstrom": [10.5, 10.5, 29.0], "elements": "O O Si O Si O Si O O O O Si O Si O O Si O O O O O O Si O O O O Si O O O Si Si Si O O Si O O Si O Si O O Si Si O O Si O Si Si O Si Si O O O O O O O O O O O Si O O Si Si Hf O O Hf O Hf Hf O O O O O O Hf O Hf O O O O O Hf Hf O Hf Hf O O Hf Hf O O Hf Hf Hf O O Hf O Hf O O O O O O Hf Hf O O O Hf O Hf O O O O O O O O O O O O Hf O O O Hf Hf O O O O O O O W W O O O O O W W", "tags": "1110001100010010101011111100111101111010010011000101000010111001101101012222221122122222112122221221112112112121112222121212112111211111211211211111111111111111", "positions_angstrom": [[6.835, 2.855, 10.701], [3.118, 5.626, 10.138], [0.582, 6.079, 11.105], [10.055, 2.446, 9.192], [4.059, 4.326, 6.242], [10.076, 6.903, 8.034], [3.155, 6.69, 11.396], [10.237, 2.304, 11.843], [9.13, 8.247, 6.155], [6.52, 6.773, 7.997], [8.006, 0.011, 6.087], [4.411, 9.242, 10.779], [5.602, 4.932, 6.176], [1.937, 6.441, 5.934], [0.984, 7.191, 9.972], [5.473, 0.71, 6.825], [5.698, 5.804, 12.938], [7.048, 4.171, 8.229], [7.057, 6.53, 12.399], [9.766, 10.467, 7.94], [9.208, 0.333, 10.416], [5.433, 8.341, 9.908], [3.876, 0.219, 10.273], [3.229, 1.589, 9.682], [5.454, 5.051, 9.808], [9.677, 6.514, 11.768], [3.003, 5.303, 5.396], [2.064, 6.485, 7.56], [9.88, 0.626, 11.855], [5.549, 4.295, 12.415], [4.023, 2.997, 9.837], [4.408, 6.573, 12.374], [3.913, 1.186, 6.669], [8.159, 6.493, 11.226], [6.845, 4.215, 9.818], [5.098, 9.6, 12.204], [1.78, 6.282, 12.176], [9.46, 9.825, 6.45], [8.036, 5.094, 10.44], [7.665, 1.368, 8.282], [1.809, 9.397, 6.192], [7.954, 7.684, 10.127], [6.841, 5.403, 7.174], [6.835, 9.361, 8.201], [8.936, 0.555, 13.123], [0.45, 2.906, 10.473], [6.793, 7.977, 9.056], [0.389, 10.054, 5.666], [3.007, 0.001, 5.959], [4.69, 0.38, 13.1], [3.948, 2.685, 5.95], [3.993, 4.544, 9.322], [1.074, 7.456, 8.395], [0.328, 6.162, 5.629], [9.141, 1.09, 8.956], [9.542, 6.713, 6.507], [1.332, 9.281, 14.612], [3.537, 4.511, 7.723], [5.17, 1.74, 12.389], [7.466, 2.841, 13.372], [0.551, 4.51, 10.589], [3.166, 1.264, 8.114], [1.465, 8.93, 7.754], [9.815, 5.925, 17.559], [3.138, 8.256, 10.949], [2.218, 7.992, 5.43], [0.784, 10.409, 12.256], [6.3, 2.882, 12.269], [8.254, 5.712, 6.394], [1.795, 2.005, 10.33], [6.946, 0.243, 7.331], [1.544, 0.134, 13.693], [9.742, 8.826, 23.057], [2.739, 2.329, 21.488], [7.988, 4.733, 23.484], [7.991, 0.919, 21.969], [9.737, 2.331, 21.486], [4.49, 0.919, 21.972], [3.75, 3.983, 16.993], [7.066, 10.098, 16.403], [2.739, 7.576, 21.472], [0.991, 9.971, 23.489], [4.886, 3.547, 18.907], [7.994, 9.975, 23.49], [9.741, 5.049, 21.669], [6.241, 8.828, 23.061], [6.239, 10.303, 21.68], [0.992, 6.164, 21.952], [6.367, 7.178, 17.959], [4.27, 0.072, 17.181], [4.487, 9.974, 23.495], [1.486, 1.146, 19.794], [9.746, 7.577, 21.469], [2.741, 3.582, 23.07], [6.24, 3.585, 23.065], [7.988, 2.289, 23.441], [2.752, 10.357, 18.86], [9.739, 3.583, 23.068], [9.742, 10.303, 21.673], [10.167, 8.53, 17.323], [6.102, 1.921, 19.361], [6.23, 5.214, 18.928], [4.492, 2.287, 23.445], [4.73, 6.298, 19.864], [6.116, 8.418, 19.505], [0.991, 0.918, 21.968], [0.634, 1.591, 16.662], [5.458, 5.172, 17.007], [0.99, 7.528, 23.428], [9.652, 7.269, 19.157], [0.991, 4.727, 23.485], [9.24, 2.309, 14.055], [7.614, 3.685, 19.194], [9.889, 4.276, 14.832], [6.241, 5.05, 21.664], [7.993, 7.534, 23.423], [6.236, 2.33, 21.485], [2.742, 5.047, 21.671], [9.466, 2.796, 19.357], [7.991, 6.168, 21.95], [8.065, 1.24, 19.875], [4.492, 4.731, 23.486], [1.579, 10.308, 16.998], [2.74, 8.825, 23.06], [0.598, 6.823, 15.522], [8.152, 10.493, 18.034], [0.986, 2.284, 23.442], [2.81, 4.997, 18.522], [0.901, 6.455, 19.854], [2.477, 2.399, 17.645], [6.242, 7.58, 21.471], [-0.028, 3.492, 17.317], [0.944, 1.416, 14.531], [2.005, 4.597, 15.968], [6.786, 1.762, 17.459], [9.863, 1.149, 18.194], [4.494, 7.534, 23.423], [7.957, 6.283, 19.814], [2.435, 3.118, 19.58], [2.74, 10.302, 21.676], [4.264, 1.142, 19.874], [4.145, 8.771, 19.302], [4.491, 6.166, 21.95], [2.742, 7.14, 19.262], [9.246, 1.6, 15.808], [5.641, 5.762, 14.536], [1.599, 8.842, 19.303], [7.704, 7.276, 15.549], [3.099, 0.382, 13.373], [0.652, 3.709, 19.851], [2.475, 7.661, 17.154], [1.122, 8.433, 16.287], [6.099, 6.888, 16.008], [5.47, 0.322, 14.5], [6.301, 10.304, 18.955], [8.308, 8.831, 19.164], [4.795, 2.456, 16.042], [5.058, 8.206, 15.667], [0.238, 5.013, 16.229], [5.59, 0.772, 16.282]]}, "run_times": ["melt and quench of 2 cells with the learned potential PET-MAD, 64 runs (160 atoms): 2,167 to 4,503 s each on 4 vCPUs (AMD EPYC, Intel Xeon).", "r²SCAN relaxation, 128 runs (160 atoms): 120 to 863 s each on 16 vCPUs (AMD EPYC, Intel Xeon).", "HSE06 single point, 4 runs (160 atoms): 440 to 1,287 s each on 16 vCPUs (AMD EPYC, Intel Xeon)."]}